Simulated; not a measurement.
{"formula": "K2PbO2", "space_group": "P-1", "property": "orbital make-up of the electronic states", "method": {"name": "r²SCAN, with Löwdin's projections of the states", "program": "our DFT code", "known_error": "In our tests on 61 crystals, our DFT code and VASP agreed within 0.05 eV on a centre and 1 point on a share nine times in ten, but another choice of orbitals often changes a share by 10 to 60% of itself, and typically moves a centre by 0.1 eV, or by 0.3 for an early metal's d and 0.7 for a metal's p."}, "notes": ["Our DFT code projects the states on free atoms' orbitals, made orthogonal by Löwdin's method, and our own script averages over energy, so counts and shares are approximate.", "A shell's centre is the mean energy of the middle 80% of its filled states, over all its element's atoms, and its marks are the means around their 10% and 90% points. Its count includes its share of the bonds, so a formally empty shell has one too.", "What a shell has below the lowest energy that is counted, as in the 2s bands of N, O and F, is left out, so its count can be short.", "Energies are from the valence-band top, and states are counted down to −12 eV, or −17 for K 3p and Pb 6s. A shell may have gaps between its marks, so its centre is a mean and needn't be a level. Weight in a distant band can pull a mark far out, and the centre too.", "The shares of the highest filled and the lowest empty state are means over any states that are degenerate with them. Those within 0.3 eV can differ, since a flatter band nearby can outweigh that state.", "The rest of the states lies in shells that aren't named, such as most elements' outer s, or in no orbital, as between the atoms. Most metals' empty p shells aren't projected on, so their neighbours' counts and shares take in part of that weight.", "These states are calculated without spin–orbit coupling, which would split Pb 6p.", "The remaining notes are on the crystal's structure and ground state.", "The gap in r²SCAN is typically 20 to 30% too narrow, by our tests."], "structure": {"cell": {"a": 7.316, "b": 7.525, "c": 9.96, "alpha": 84.86, "beta": 70.05, "gamma": 61.23}, "sites": [["K", "2i", 0.0669, 0.452, 0.1681], ["K", "2i", 0.0793, 0.9269, 0.1736], ["K", "2i", 0.2342, 0.2736, 0.4949], ["K", "2i", 0.3956, 0.568, 0.8617], ["Pb", "2i", 0.2975, 0.7163, 0.475], ["Pb", "2i", 0.3992, 0.0598, 0.8668], ["O", "2i", 0.0568, 0.2176, 0.9857], ["O", "2i", 0.191, 0.5984, 0.3489], ["O", "2i", 0.3369, 0.4801, 0.6306], ["O", "2i", 0.4983, 0.7992, 0.0072]], "relaxed_in": "r²SCAN", "starting_structure": "a calculated one from the Materials Project"}, "values": {"filled_shells": {"K 3p": {"electrons_per_atom": 5.9, "centre_eV": -12.95, "lower_mark_eV": -13.4, "upper_mark_eV": -12.6}, "Pb 6s": {"electrons_per_atom": 1.5, "centre_eV": -6.44, "lower_mark_eV": -7.2, "upper_mark_eV": -1.6}, "Pb 6p": {"electrons_per_atom": 1.4, "centre_eV": -2.03, "lower_mark_eV": -3.0, "upper_mark_eV": -0.5}, "O 2p": {"electrons_per_atom": 5.1, "centre_eV": -1.43, "lower_mark_eV": -3.4, "upper_mark_eV": -0.5}}, "shares_within_0.3_eV_of_the_valence_band_top_percent": {"O 2p": 68, "Pb 6p": 15, "Pb 6s": 11, "the rest": 5}, "shares_within_0.3_eV_of_the_conduction_band_bottom_percent": {"Pb 6p": 56, "O 2p": 15, "Pb 6s": 1, "the rest": 29}, "shares_of_the_highest_filled_state_percent": {"O 2p": 65, "Pb 6s": 16, "Pb 6p": 15, "the rest": 4}, "shares_of_the_lowest_empty_state_percent": {"Pb 6p": 54, "O 2p": 15, "the rest": 30}}, "ground_state": {"method": "r²SCAN", "program": "our DFT code", "energy_above_hull_meV_per_atom": 0, "magnetic_order": "none"}, "notes_on_the_results": {"notes": ["The highest energy at which K 3p holds most of the states is −12.51 eV, and the next band begins 5.15 eV above that."]}, "run_times": {"this_property": ["Our DFT code, r²SCAN single point with density of states (20 atoms, 48 k-points, 486-point k-mesh for the density of states): 66 s on 16 vCPUs (AMD EPYC)."]}}